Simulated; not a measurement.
{"formula": "La3ZrP5", "space_group": "P6_3/mcm", "property": "Bader charges", "method": {"name": "r²SCAN, with Bader's analysis of the density", "program": "our DFT code", "known_error": "In our tests on over 100 crystals, our DFT code's and VASP's mean charges of an element differed by 0.01 e in the median, and by about 0.3 e at most, in perchlorates, where our DFT code's match a calculation with all the electrons."}, "notes": ["Sites are numbered by element in the order of the structure's list, and are given only where an element's atoms differ by 0.05 e or more.", "A Bader charge is not an oxidation state: in a salt it's usually smaller, and in an alloy it also counts how the atoms share the space.", "Our own script averages the atoms' charges, and gives any maximum of the density on a bond between two like atoms of a non-metal or metalloid to those atoms.", "Electrons between the atoms, as in an electride, count as an atom's unless the density has a maximum there."], "values": {"mean_charges_e": {"La": 1.67, "Zr": 1.68, "P": -1.34}, "charges_of_unlike_sites_e": {"P1": -1.14, "P2": -1.46}, "mean_basin_volumes_Å3": {"La": 20.7, "Zr": 13.1, "P": 25.4}}, "structure": {"cell": {"a": 8.824, "c": 6.002}, "sites": [["La", "6g", 0.3848, 0, 0.25], ["Zr", "2b", 0, 0, 0], ["P", "4d", "1/3", "2/3", 0], ["P", "6g", 0.751, 0, 0.25]], "relaxed_in": "r²SCAN", "starting_structure": "a calculated one from the Alexandria database"}, "ground_state": {"method": "r²SCAN", "program": "our DFT code", "energy_above_hull_meV_per_atom": 122, "magnetic_order": "none"}, "run_times": {"this_property": ["Our DFT code, r²SCAN single point with Bader charges (18 atoms, 324 k-points): 8 s on 16 vCPUs (AMD EPYC)."]}}